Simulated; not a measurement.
{"formula": "K2SrCu(NO2)6", "space_group": "Fmmm", "property": "surface energy and band edges", "of": {"face": "(1 0 0)", "terminations": ["N, with K2O4 at 0.56 Å beneath it as cut", "2 O, with SrCuN4O4 at 1.07 Å beneath it as cut"]}, "method": {"name": "r²SCAN on a slab, with HSE06 for the band edges that are marked so", "program": "dft", "known_error": "Magnets with a gap are untested, and on ten faces of other crystals ionisation energies were on average 0.8 eV too low in r²SCAN and 0.4 eV off in HSE06, and up to 1.7 and 1.1 too low."}, "notes": ["The slab was started in the crystal's magnetic order, and no other was tried at the face.", "The moments are sizes, for each element's outermost atoms, however deep those lie. Each is within a sphere whose radius is about 0.4 of its atom's shortest bond, so a change in that bond at the face changes the value by that alone.", "The cut breaks 14.1 K–O (3.02 to 3.13 Å), 3.5 Sr–O (2.73 Å) and 1.8 Cu–N (2.03 Å) bonds per nm², for the two new faces together.", "The slab's two sides differ, so its energy and stress are their means, and any pair of numbers is in the order of the terminations.", "The slab's atoms weren't shaken in DFT, so any distortion that orders the orbitals at the face may have been missed. In our tests with a U on six faces whose ions have a choice of orbitals, shaking lowered two surface energies, by 12 and 23%.", "The slab is bare and stoichiometric. A learned potential (PET-OMat) chose its cut and starting positions, from which r²SCAN relaxed it, with its middle held. A reconstruction may have been missed.", "The remaining notes are on the crystal's structure and ground state.", "r²SCAN can choose the wrong magnetic order, or give one to a crystal that really has none."], "caution": "The crystal's structure or ground state is in some doubt; see the notes after the results.", "values": {"mean_surface_energy_J_per_m2": 0.26, "ionisation_energy_eV": [4.92, 5.39], "electron_affinity_eV": [4.12, 4.59], "ionisation_energy_hse06_eV": [6.31, 6.62], "electron_affinity_hse06_eV": [3.47, 3.78], "mean_tensile_surface_stress_averaged_over_directions_N_per_m": 0.8, "outer_atoms_move_out_from_slab_middle_A": [{"N": 0.03}, {"O": 0.18}], "moment_within_spheres_of_topmost_atoms_μB": [{"Cu": 0.54}, {"Cu": 0.52}], "their_moment_within_spheres_in_the_crystal_μB": [{"Cu": 0.56}, {"Cu": 0.56}]}, "structure": {"cell": {"a": 10.367, "b": 10.401, "c": 10.905}, "sites": [["K", "8f", 0.25, 0.25, 0.25], ["Sr", "4a", 0, 0, 0], ["Cu", "4b", 0, 0, 0.5], ["N", "8g", 0.3042, 0, 0], ["N", "8h", 0, 0.3044, 0], ["N", "8i", 0, 0, 0.2876], ["O", "16m", 0, 0.1022, 0.2268], ["O", "16n", 0.2424, 0, 0.0977], ["O", "16o", 0.1028, 0.2428, 0]], "relaxed_in": "r²SCAN", "starting_structure": "a measured one from the Crystallography Open Database", "slab": {"atoms": 132, "thickness_A": 15.6, "surface_cell": {"a": 10.91, "b": 10.4, "gamma": 90.0}}}, "ground_state": {"method": "r²SCAN", "program": "dft", "energy_above_hull_meV_per_atom": 141, "magnetic_order": "antiferromagnetic"}, "notes_on_the_results": {"notes": ["Another cut of this face gives 0.35 J/m².", "The remaining notes are on the crystal's structure and ground state.", "The spins lie 7.3 Å or more apart and hardly couple, so they would be paramagnetic at all but the lowest temperatures.", "Without a U, the gap in r²SCAN of a compound with moments on an open d shell can be several times too narrow."]}, "run_times": {"this_property": ["The learned potential PET-OMat, first guess at the structure, which DFT may not use (44 atoms): 9 s on 4 vCPUs (AMD EPYC).", "The learned potential PET-OMat, screening and relaxations of candidate slabs, 4 runs: from 4.0 min (at most 96 atoms, 1 face) to 14 min (at most 200 atoms, 5 faces) on 16 vCPUs, summing to 30 min.", "r²SCAN single point, 18 runs (spin-polarised): from 28 s (44 atoms, 63 k-points) to 3.5 min (132 atoms, 9 k-points, cell with vacuum) on 16 vCPUs (Intel Xeon), summing to 29 min.", "r²SCAN relaxation in a fixed cell, 8 runs (9 k-points, spin-polarised, cell with vacuum): from 66 s (44 atoms, 6 steps) to 5.7 min (132 atoms, 6 steps) on 16 vCPUs (Intel Xeon), summing to 26 min.", "r²SCAN single point with band energies, 6 runs (spin-polarised): from 18 s (44 atoms, 16 k-points, bands at 1 k-point) to 5.8 min (132 atoms, 9 k-points, bands at 12 k-points, cell with vacuum) on 16 vCPUs, summing to 17 min.", "HSE06 single point with band energies (44 atoms, 16 k-points, bands at 3 k-points, spin-polarised): 61 s on 32 vCPUs (Intel Xeon).", "HSE06 single point, 4 runs (spin-polarised, cell with vacuum): from 6.3 min (44 atoms, 9 k-points) to 10 min (88 atoms, 4 k-points) on 16 vCPUs (Intel Xeon), summing to 32 min.", "Together these used 36 vCPU-hours.", "These runs were for 4 cuts of its faces together."]}}